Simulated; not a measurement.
{"formula": "Co5Al4Si", "space_group": "P4/mmm", "property": "electric field gradients and quadrupole couplings", "method": {"name": "r²SCAN", "program": "dft", "known_error": "In our tests on 74 crystals, none a known magnet or with a U, 83 quadrupole couplings lay typically 10% from the measured ones, but small ones can be far off, and in four salts with nearly degenerate d orbitals Fe's Mössbauer splittings were mostly 1.6 to 3 times too large."}, "notes": ["The gradients are for atoms at rest. Vzz is the tensor's principal value of largest size. A coupling is the size of eQVzz/h, for the isotope's tabulated quadrupole moment Q (Stone, IAEA, INDC(NDS)-0833, 2021). A site's number counts its element's sites in the structure's order.", "The gradients are those of the magnetic state, whose order, uneven filling of the orbitals or slight distortion can give a site a gradient or an asymmetry that the structure's symmetry forbids. Where it makes a site's atoms differ, the largest is given. An NQR line leaves out the hyperfine field of that order, which would split it.", "The remaining notes are on the crystal's structure and ground state.", "r²SCAN puts the magnetic metals Cr, Fe and Co too low in energy beside many of their compounds, so one that has been made can seem unstable, most of all where that element is among its competing phases.", "r²SCAN can give a metal moments that are too large, or that the real one lacks, and can choose the wrong order."], "caution": "Some of these results are doubtful; see the notes after them.", "values": {"sites": {"Co1": {"Vzz_1e21_V_per_m2": -0.16, "asymmetry": 0.0, "isotope": "59Co", "quadrupole_coupling_size_MHz": 1.58, "highest_NQR_line_MHz": 0.339}, "Co2": {"Vzz_1e21_V_per_m2": 1.06, "asymmetry": 0.0, "isotope": "59Co", "quadrupole_coupling_size_MHz": 10.8, "highest_NQR_line_MHz": 2.31}, "Co3": {"Vzz_1e21_V_per_m2": -1.61, "asymmetry": 0.0, "isotope": "59Co", "quadrupole_coupling_size_MHz": 16.3, "highest_NQR_line_MHz": 3.5}, "Al1": {"Vzz_1e21_V_per_m2": 0.04}, "Al2": {"Vzz_1e21_V_per_m2": 0.38, "asymmetry": 0.0, "Vzz_axis": "along c", "isotope": "27Al", "quadrupole_coupling_size_MHz": 1.36, "highest_NQR_line_MHz": 0.408}, "Si": {"Vzz_1e21_V_per_m2": -0.99, "asymmetry": 0.0}}}, "structure": {"cell": {"a": 2.806, "c": 14.143}, "sites": [["Co", "1a", 0, 0, 0], ["Co", "2g", 0, 0, 0.202], ["Co", "2g", 0, 0, 0.4081], ["Al", "2h", 0.5, 0.5, 0.1015], ["Al", "2h", 0.5, 0.5, 0.3022], ["Si", "1d", 0.5, 0.5, 0.5]], "relaxed_in": "r²SCAN", "starting_structure": "a calculated one from the Alexandria database"}, "ground_state": {"method": "r²SCAN", "program": "dft", "energy_above_hull_meV_per_atom": 15, "magnetic_order": "ferromagnetic", "kind_of_order_is_decided_in_this_method": false}, "notes_on_the_results": {"notes": ["By Löwdin's projections, Al1's p orbital along the axis of Vzz holds 0.80 electrons, and the two across it 0.80 each on average; Al2's p orbital along the axis of Vzz holds 0.79 electrons, and the two across it 0.81 each on average. These counts move charge from anions to cations, so they compare only between sites with like neighbours, and to about 0.03 electron. In our tests an imbalance of under 0.2 electron followed the gradient poorly.", "At Co1, Co2, Co3 and Si, a coarser mesh of k-points may change the gradient by up to a quarter, or by 0.04 × 10²¹ V/m² where it is small.", "At Al1 the asymmetry comes out as 0.00, with Vzz along c, and 27Al's coupling and highest NQR line as 0.126 and 0.038 MHz. Only Vzz is given as a value, and it shows only that the gradient is near zero, since in a metal so small a one may be mostly the k-mesh's noise.", "The remaining notes are on the crystal's structure and ground state.", "The magnetic order is undecided, since the lowest states are too close to rank with confidence."]}, "run_times": {"this_property": ["r²SCAN single point with electric field gradients, 2 runs (10 atoms, spin-polarised): 46 s (1,734 k-points) and 85 s (3,528 k-points) on 16 vCPUs (AMD EPYC).", "r²SCAN single point (10 atoms, 1,024 k-points, spin-polarised): 38 s on 16 vCPUs (AMD EPYC).", "Together these used 45 vCPU-minutes."]}}